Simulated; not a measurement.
{"formula": "ErRhIn", "space_group": "P-62m", "property": "orbital make-up of the electronic states", "method": {"name": "r²SCAN, with Löwdin's projections of the states", "program": "our DFT code", "known_error": "In our tests on 61 crystals, our DFT code and VASP agreed within 0.05 eV on a centre and 1 point on a share nine times in ten, but another choice of orbitals often changes a share by 10 to 60% of itself, and typically moves a centre by 0.1 eV, or by 0.3 for an early metal's d and 0.7 for a metal's p."}, "notes": ["Our DFT code projects the states on free atoms' orbitals, made orthogonal by Löwdin's method, and our own script averages over energy, so counts and shares are approximate.", "A shell's centre is the mean energy of the middle 80% of its filled states, over all its element's atoms, and its marks are the means around their 10% and 90% points. Its count includes its share of the bonds, so a formally empty shell has one too.", "Energies are from the Fermi level, and states are counted down to −12 eV, or −17 for Er 5d, In 5s and In 5p. A shell may have gaps between its marks, so its centre is a mean and needn't be a level. Weight in a distant band can pull a mark far out, and the centre too.", "Densities of states are of both spins, and are converged to about 5%, except beside narrow peaks and in dips. Those at the Fermi level are averaged over about 0.1 eV, so beside a steep edge they take in its tail.", "The rest of the states lies in shells that aren't named, such as most elements' outer s, or in no orbital, as between the atoms. Most metals' empty p shells aren't projected on, so their neighbours' counts and shares take in part of that weight.", "The d shell of Er is wide enough to take in part of the neighbours' states, so its weight in the filled states and at the Fermi level can be too high.", "These states are calculated without spin–orbit coupling, which would split In 5p.", "The remaining notes are on the crystal's structure and ground state.", "A real form can lie above another if it is made at high pressure or temperature. DFT can also misrank two forms, as r²SCAN puts rutile above anatase, and hcp Co above bcc.", "Er is calculated as trivalent, with its 4f electrons held in the core, so their moment and levels are left out. Its PAW file is pslibrary's, regenerated with an added f projector that was set by agreement with VASP."], "caution": "The crystal's structure or ground state is in some doubt; see the notes after the results.", "structure": {"cell": {"a": 7.447, "c": 3.858}, "sites": [["Er", "3f", 0.4056, 0, 0], ["Rh", "1a", 0, 0, 0], ["Rh", "2d", "1/3", "2/3", 0.5], ["In", "3g", 0.7419, 0, 0.5]], "relaxed_in": "r²SCAN", "starting_structure": "a measured one from the Crystallography Open Database"}, "values": {"filled_shells": {"Er 5d": {"electrons_per_atom": 2.0, "centre_eV": -2.44, "lower_mark_eV": -5.6, "upper_mark_eV": -0.4}, "Rh 4d": {"electrons_per_atom": 8.5, "centre_eV": -2.29, "lower_mark_eV": -3.5, "upper_mark_eV": -1.2}, "In 5s": {"electrons_per_atom": 1.1, "centre_eV": -6.07, "lower_mark_eV": -7.9, "upper_mark_eV": -2.1}, "In 5p": {"electrons_per_atom": 2.1, "centre_eV": -2.73, "lower_mark_eV": -5.5, "upper_mark_eV": -0.4}}, "states_at_the_fermi_level_per_eV_per_atom": 0.57, "mean_states_per_eV_per_atom_in_ranges_from_the_fermi_level": {"−1.5 to 0 eV": 0.59, "−0.3 to 0 eV": 0.53, "0 to 0.3 eV": 0.59, "0 to 1.5 eV": 0.51}, "shares_at_the_fermi_level_percent": {"Er 5d": 34, "In 5p": 31, "Rh 4d": 24, "In 5s": 2, "the rest": 8}, "states_at_the_fermi_level_per_eV_per_atom_of_its_element": {"Er 5d": 0.59, "Rh 4d": 0.41, "In 5s": 0.039, "In 5p": 0.53}}, "ground_state": {"method": "r²SCAN", "program": "our DFT code", "energy_above_hull_meV_per_atom": 7, "magnetic_order_without_4f_moments": "none"}, "notes_on_the_results": {"notes": ["Within 1.5 eV of the Fermi level the density of states, per eV and atom and averaged over about 0.1 eV, is highest (0.86) at +0.40 eV. It stays above half of that from −0.72 to +0.83 eV. Within 1.5 eV of the Fermi level it is lowest (0.26) at the upper end of that range.", "The remaining notes are on the crystal's structure and ground state.", "The crystal lies 7 meV per atom above another structure of this formula, one built by analogy with a form of LuRhIn, in space group Pnma."]}, "run_times": {"this_property": ["Our DFT code, r²SCAN single point with density of states (9 atoms, 324 k-points, 1,700-point k-mesh for the density of states): 25 s on 16 vCPUs (AMD EPYC)."]}}